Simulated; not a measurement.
{"formula": "TlV5S8", "space_group": "Cm", "property": "band gap", "method": {"name": "HSE06, without phonons or spin–orbit coupling, but for the values that name the coupling", "program": "dft", "known_error": "In our tests on 44 magnetic insulators of 3d metals, HSE06 missed the measured gap, mostly an edge of absorption, by 0.7 eV on average, and was usually too wide."}, "notes": ["The least direct gap is taken within one spin.", "HSE06 can open a false gap in a magnetic chalcogenide, pnictide or intermetallic compound of V, Cr, Fe, Co or Ni that is really a metal, or make a real gap far too wide: in one of our tests three times the measured one.", "That is with the moments along c, and is only an estimate, since a magnet's band edges may be other states in the two methods.", "Coordinates of k are in the reciprocal axes of the conventional cell.", "The remaining notes are on the crystal's structure and ground state.", "r²SCAN can choose the wrong magnetic order, or give one to a crystal that really has none."], "caution": "Some of these results are doubtful; see the notes after them.", "values": {"band_gap_eV": 1.4, "gap_type": "indirect", "valence_top_at": "zone-boundary point k = (0, 0, 0.5)", "conduction_bottom_at": "zone-boundary point k = (1, 0, 0)", "least_direct_gap_eV": 1.48, "least_direct_gap_at": "zone-boundary point k = (0, 0, 0.5)", "band_gap_with_spin_orbit_eV": 1.4}, "structure": {"cell": {"a": 17.69, "b": 3.495, "c": 8.598, "beta": 105.21}, "sites": [["Tl", "2a", 0, 0, 0], ["V", "2a", 0.1534, 0, 0.4715], ["V", "2a", 0.2067, 0, 0.8414], ["V", "2a", 0.4902, 0, 0.4981], ["V", "2a", 0.7841, 0, 0.1401], ["V", "2a", 0.8462, 0, 0.5097], ["S", "2a", 0.0718, 0, 0.6522], ["S", "2a", 0.2595, 0, 0.3322], ["S", "2a", 0.3328, 0, 0.0032], ["S", "2a", 0.4116, 0, 0.6785], ["S", "2a", 0.58, 0, 0.3169], ["S", "2a", 0.6586, 0, 0.9797], ["S", "2a", 0.7372, 0, 0.6525], ["S", "2a", 0.9214, 0, 0.3272]], "relaxed_in": "r²SCAN", "starting_structure": "a calculated one from the Materials Project"}, "ground_state": {"method": "r²SCAN", "program": "dft", "energy_above_hull_meV_per_atom": 0, "band_gap_eV": 0.29, "band_gap_with_spin_orbit_eV": 0.28, "magnetic_order": "ferrimagnetic"}, "notes_on_the_results": {"notes": ["Both edges belong to the majority spin.", "HSE06's state is the lower of two that were found with the d or f orbitals filled differently, by 9 meV per atom.", "Spin–orbit coupling doesn't change the gap in r²SCAN on this structure, and so is taken not to change HSE06's.", "The coupling changes the ground state's gap by at most a third, and on average narrows its direct gaps by under a third of the least one, so the bands are taken not to be inverted by it.", "The remaining notes are on the crystal's structure and ground state.", "The crystal's relaxation began in space group C2/m with 14 atoms in the primitive cell, and didn't keep that symmetry.", "Against the structure on which the magnetic orders were first compared, the lowest one's relaxation shifts atoms by up to 0.13 Å.", "Calculated moments can open a gap as narrow as this crystal's in one that is really a metal, as r²SCAN's do in TaSe₂, though a real gap may also be wider."]}, "run_times": {"this_property": ["HSE06 single point with band energies, 2 runs (14 atoms, 36 k-points, bands at 10 k-points, spin-polarised): 81 s to 2.0 min each on 16 vCPUs (AMD EPYC).", "PBEsol+U single point, 9 runs (14 atoms, 15 k-points, spin-polarised): 36 s to 1.9 min each on 4 vCPUs (AMD EPYC), summing to 11 min.", "PBEsol+U search for the lowest filling of the orbitals (14 atoms, 15 k-points, spin-polarised, light settings): 3.9 min on 4 vCPUs (AMD EPYC).", "PBEsol+U single point (14 atoms, 15 k-points, spin-polarised): 13 s on 4 vCPUs (AMD EPYC).", "Together these used 1.9 vCPU-hours."]}}